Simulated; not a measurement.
{"formula": "HfCoIr", "space_group": "Imma", "property": "relaxed structure and formation energy", "method": {"name": "r²SCAN", "program": "our DFT code", "known_error": "On magnetic metals in our tests, it missed measured formation enthalpies by 0.08 eV per atom and volumes by 2% on average. Its competing phases and elements may have used any of our builds. Put on one zero, their energies agreed within 0.13 meV per atom in nine of ten, but about one magnetic run in fifty ended in another state."}, "notes": ["A learned potential took the relaxation's first steps, and DFT finished it. No distortion of lower symmetry was looked for, except any that an order of spins or orbitals brings, so the crystal may be unstable against one.", "The values with spin–orbit coupling rest on a further run, with no atom moved and the spins started along c. All the others leave it out. In our tests on six compounds, our DFT code and VASP differed by 0.01 eV per atom on average in the coupling's effect on the formation energy.", "The hull is built from a list of measured and predicted phases of these elements, in the same method. Most of those were relaxed by a learned potential and then loosely by DFT, which in a few left the potential's cell as it was.", "In our tests the cohesive energies of 22 transition metals missed by 0.4 eV per atom on average, and a compound carries its elements' errors in proportion.", "The states at the Fermi level are averaged over about 0.1 eV.", "The formation energy is relative to hcp Hf, ferromagnetic fcc Co (lower in r²SCAN than its usual form) and fcc Ir.", "Our list of phases has no other structure of this formula, so none was compared.", "r²SCAN puts the magnetic metals Cr, Fe and Co too low in energy beside many of their compounds, so one that has been made can seem unstable, most of all where that element is among its competing phases. In our tests, the formation energies of CoSb, Co₂P, Zr₂Co, HfCo₂, FeGe, FeSi and Cr₃Si lay about 0.1 to 0.2 eV per atom above measured ones, but those of Pt's alloys with Cr or Fe (CrPt₃, FePt, FePt₃ and Fe₃Pt) lay about as far below.", "r²SCAN can give a metal moments that are too large, or that the real one lacks, and can choose the wrong order."], "structure": {"cell": {"a": 4.863, "b": 5.328, "c": 7.065}, "sites": [["Hf", "4e", 0, 0.25, 0.6181], ["Co", "4c", 0.25, 0.25, 0.25], ["Ir", "4a", 0, 0, 0]], "relaxed_in": "r²SCAN", "before_relaxation": {"source": "a calculated one from the Alexandria database", "space_group": "Imma", "cell": {"a": 4.906, "b": 5.244, "c": 7.068}, "sites": [["Hf", "4e", 0, 0.25, 0.6196], ["Co", "4c", 0.25, 0.25, 0.25], ["Ir", "4a", 0, 0, 0]]}}, "values": {"formation_energy_eV_per_atom": -0.613, "energy_above_hull_meV_per_atom": 89, "cohesive_energy_eV_per_atom": 6.68, "band_gap_eV": 0.0, "states_at_fermi_level_per_eV_per_atom": 0.47, "unenhanced_sommerfeld_coefficient_mJ_per_K2_per_mol_of_atoms": 1.1, "density_g_per_cm3": 15.59, "volume_Å3_per_atom": 15.25, "magnetic_order": "ferromagnetic", "kind_of_order_is_decided_in_this_method": true, "net_moment_μB_per_formula_unit": 1.8, "formation_energy_with_spin_orbit_eV_per_atom": -0.628, "band_gap_with_spin_orbit_eV": 0.0, "states_at_fermi_level_with_spin_orbit_per_eV_per_atom": 0.48, "dimensions_of_bonding": 3, "is_polar": false, "nearest_neighbours_Å": {"Co–Co": 2.43, "Co–Ir": 2.52, "Hf–Co": 2.87}, "neighbours": {"Hf": "6 Co (2 at 2.87 and 4 at 3.07 Å), 6 Ir (4 at 2.90 and 2 at 3.01 Å) and 4 Hf (2 at 3.06 and 2 at 3.14 Å)", "Co": "2 Co at 2.43 Å, 4 Ir at 2.52 Å and 6 Hf (2 at 2.87 and 4 at 3.07 Å) [icosahedron]", "Ir": "4 Co at 2.52 Å, 2 Ir at 2.66 Å and 6 Hf (4 at 2.90 and 2 at 3.01 Å) [icosahedron]"}, "lowest_mixture_of_other_formulas": [{"formula": "HfIr", "space_group": "Cmcm", "share_of_atoms": 0.667, "formation_energy_eV_per_atom": -1.053, "structure_is_by_analogy": true}, {"formula": "Co", "share_of_atoms": 0.333}], "energy_above_that_mixture_meV_per_atom": 89}, "run_times": {"relaxation_and_ground_state": ["The learned potential PET-OMat, first guess at the structure, which DFT may not use (6 atoms): 9 s on 4 vCPUs (AMD EPYC).", "Our DFT code, r²SCAN single point, 6 runs (6 atoms): from 10 s (8×8×8 k-mesh, light settings) to 62 s (10×10×10 k-mesh, spin-polarised) on 4 vCPUs (AMD EPYC), summing to 3.1 min.", "Our DFT code, r²SCAN single point, 11 runs (spin-polarised): from 14 s (12 atoms, 256 k-points, light settings) to 2.0 min (24 atoms, 256 k-points) on 16 vCPUs (AMD EPYC), summing to 8.2 min.", "Our DFT code, r²SCAN relaxation, 4 runs (spin-polarised): from 15 s (6 atoms, 432 k-points, 6 steps) to 3.1 min (12 atoms, 500 k-points, 14 steps) on 16 vCPUs (AMD EPYC), summing to 6.1 min.", "Our DFT code, r²SCAN single point with band energies (6 atoms, 1,024 k-points, bands at 348 k-points, spin-polarised): 26 s on 16 vCPUs (AMD EPYC).", "Our DFT code, r²SCAN single point with density of states (6 atoms, 192 k-points, 1,536-point k-mesh for the density of states, spin-polarised): 14 s on 16 vCPUs (AMD EPYC).", "Our DFT code, r²SCAN+SOC single point with density of states (6 atoms, 192 k-points, 1,536-point k-mesh for the density of states): 28 s on 16 vCPUs (AMD EPYC).", "Together these used 4.3 vCPU-hours."]}}